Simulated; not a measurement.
{"formula": "Y2Ti4Cu3N3", "space_group": "C2/c", "property": "orbital make-up of the electronic states", "method": {"name": "r²SCAN, with Löwdin's projections of the states", "program": "our DFT code", "known_error": "In our tests on 61 crystals, our DFT code and VASP agreed within 0.05 eV on a centre and 1 point on a share nine times in ten, but another choice of orbitals often changes a share by 10 to 60% of itself, and typically moves a centre by 0.1 eV, or by 0.3 for an early metal's d and 0.7 for a metal's p."}, "notes": ["Our DFT code projects the states on free atoms' orbitals, made orthogonal by Löwdin's method, and our own script averages over energy, so counts and shares are approximate.", "A shell's centre is the mean energy of the middle 80% of its filled states, over all its element's atoms, and its marks are the means around their 10% and 90% points. Its count includes its share of the bonds, so a formally empty shell has one too.", "What a shell has below the lowest energy that is counted, as in the 2s bands of N, O and F, is left out, so its count can be short.", "Energies are from the Fermi level, and states are counted down to −12 eV. A shell may have gaps between its marks, so its centre is a mean and needn't be a level. Weight in a distant band can pull a mark far out, and the centre too.", "Densities of states are of both spins, and are converged to about 5%, except beside narrow peaks and in dips. Those at the Fermi level are averaged over about 0.1 eV, so beside a steep edge they take in its tail.", "The rest of the states lies in shells that aren't named, such as most elements' outer s, or in no orbital, as between the atoms. Most metals' empty p shells aren't projected on, so their neighbours' counts and shares take in part of that weight.", "The d shell of Y is wide enough to take in part of the neighbours' states, so its weight in the filled states and at the Fermi level can be too high."], "values": {"filled_shells": {"Y 4d": {"electrons_per_atom": 2.1, "centre_eV": -2.53, "lower_mark_eV": -5.6, "upper_mark_eV": -0.3}, "Ti 3d": {"electrons_per_atom": 2.7, "centre_eV": -2.39, "lower_mark_eV": -5.5, "upper_mark_eV": -0.3}, "Cu 3d": {"electrons_per_atom": 9.7, "centre_eV": -3.12, "lower_mark_eV": -3.7, "upper_mark_eV": -2.3}, "N 2p": {"electrons_per_atom": 4.1, "centre_eV": -4.98, "lower_mark_eV": -6.1, "upper_mark_eV": -3.8}}, "states_at_the_fermi_level_per_eV_per_atom": 0.65, "mean_states_per_eV_per_atom_in_ranges_from_the_fermi_level": {"−1.5 to 0 eV": 0.62, "−0.3 to 0 eV": 0.55, "0 to 0.3 eV": 0.7, "0 to 1.5 eV": 0.59}, "shares_at_the_fermi_level_percent": {"Ti 3d": 50, "Y 4d": 17, "Cu 3d": 6, "N 2p": 4, "the rest": 23}, "states_at_the_fermi_level_per_eV_per_atom_of_its_element": {"Y 4d": 0.67, "Ti 3d": 0.97, "Cu 3d": 0.16, "N 2p": 0.1}}, "structure": {"cell": {"a": 9.253, "b": 5.362, "c": 13.656, "beta": 103.15}, "sites": [["Y", "8f", 0.0415, 0.0818, 0.8796], ["Ti", "8f", 0.1098, 0.4093, 0.081], ["Ti", "8f", 0.2266, 0.4194, 0.4189], ["Cu", "4e", 0, 0.4245, 0.25], ["Cu", "8f", 0.2463, 0.1625, 0.2506], ["N", "4c", 0.25, 0.25, 0], ["N", "8f", 0.0867, 0.2603, 0.5]], "relaxed_in": "r²SCAN", "starting_structure": "a calculated one from the Open Quantum Materials Database"}, "ground_state": {"method": "r²SCAN", "program": "our DFT code", "energy_above_hull_meV_per_atom": 71, "magnetic_order": "none"}, "notes_on_the_results": {"notes": ["Within 1.5 eV of the Fermi level the density of states, per eV and atom and averaged over about 0.1 eV, is highest (0.94) at −0.85 eV. Within 1.5 eV of the Fermi level it is lowest (0.32) at the lower end of that range."]}, "run_times": {"this_property": ["Our DFT code, r²SCAN single point with density of states (24 atoms, 8×8×8 k-mesh, 15×15×15 k-mesh for the density of states): 32 min on 16 vCPUs (Intel Xeon)."]}}